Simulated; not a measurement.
{"defect": "a dangling bond on Si, backed by three Si", "passivant": "F", "place": "0.8 Å into the Si from interface 2, Si(001) under SiO₂", "stack": "SiO₂ on Si(001)", "series": ["one dangling bond's passivants (at H137, a dangling bond on Si, backed by three Si) in a stack of SiO₂ on Si(001), by the passivant", "F on the dangling bonds in a stack of SiO₂ on Si(001)"], "model": "The clean cell has 258 atoms and is 12.2 × 12.2 Å in the plane. It repeats 18 Å of Si and 12 Å of amorphous SiO₂, with no vacuum. In the plane the Si has r²SCAN's lattice constant (a = 5.444 Å). The film is one small, fully bonded network of about 2.3 g/cm³, which stands in for the glass. The channel's atoms with one, two and three bonds to O number 2, 6 and 2 at interface 1, and 4, 5 and 2 at interface 2. The cell is one of 48 networks that were annealed by switching bonds under a model of springs, with six H atoms on chosen sorts of site. The learned potential PET-MAD relaxed the lowest, and r²SCAN chose among eight for a low energy, a clean gap, a small field in the channel and a usual density. The cell was aged until 47 anneals and pushes with PET-MAD proposed nothing that r²SCAN put 0.01 eV lower. r²SCAN then relaxed its atoms and its period. A real interface has many local structures, and this is only one.", "method": "Plane-wave PAW DFT in our DFT code, with waves that fade out about a cutoff of 510 eV and end at 561, the one k-point (¼, ¼, ¼) and 0.01 eV of Gaussian smearing. The meta-GGA r²SCAN and the screened hybrid HSE06 each relaxed all the atoms, at a fixed lattice. The learned potential PET-MAD, which knows no charge, relaxed 11 starts of the bare defect and 40 with the passivant, and proposed their forms. Rough neutral single points, and then the relaxed states' orbitals, suggested which charges could be stable with the Fermi level between about -1.6 and 2.7 eV on HSE06's scale below. No charge past ±4 was tried, nor past ±2 in a cell that differs from the clean one only by an O atom or an added H. r²SCAN relaxed the likeliest forms, and any that were built by rule, with the charge +1, 0 or −1 when bare and 0 with the passivant. In each charge that the passivated one held, it also relaxed any new form among the lowest two that another learned potential found from those forms and 32 or more distortions. For the passivated defect that search had two rounds, whose starts and forms are counted together, repeats included. The second had more and other distortions, and handed up to twice as many forms to r²SCAN. HSE06 relaxed the lowest of them, and further starts. Each charge's lowest state was then solved again with a free spin and a search for lower electronic states. A charge counts only if it stays at the defect, and its periodic images are removed by this study's own solution of Komsa and Pasquarello's model for layered dielectrics. The single points are only of the charges that HSE06 holds. So small a cell can't show a shallow level. A layer's band edges are calculated apart, in the same functional on a k-mesh, and lined up by the potential at its inner atoms. They are the bulk material's, and lack a thin layer's confinement, though a monolayer's are those of the lone sheet. A crystal's have r²SCAN's shift from spin–orbit coupling, which nothing else has, and a glass's lie in the tails of its bands. No energy has vibrations or temperature.", "known_errors": "Against 10 measured activation energies of H₂'s reaction with dangling bonds and of the H's loss, with zero-point terms, HSE06 was 0.35 eV off on average (16% of their size). That missed our marks, but beat predicting no change between like cases. The others' mean misses were: HISS 0.36 eV (17%), r²SCAN 0.39 eV (18%). At the Si and Ge of a channel, its barriers counted from H₂ in the gas were on average 0.33 eV too low (21%), and its energies to free an H atom 0.48 eV too high (18%). Some of the measured barriers count from H₂ dissolved in the oxide, which could move that first error by 0.1 eV (6%) either way. Those are all in Si, SiGe, SiC or SiO₂, and no other material's, passivant's or step's energy was checked. r²SCAN's anharmonic X–H stretches were on average 2.6% from 12 measured ones, some of them on free surfaces. That failed our check, as it did no better between like cases than predicting no change. Against 10 measured levels of dangling bonds at Si and SiC under SiO₂, HSE06 was 0.58 eV off on average (28% of the gap). That failed our check, as it did no better between like cases than predicting no change. On Si its +1/0 levels were on average 0.31 eV too low (28%), and its 0/−1 levels 0.13 eV too high (12%). On SiC those of a C adatom over a second-layer C, which may not be the measured centre, were 2.01 eV too high (62%). Against 46 measured levels of main-group defects in bulk crystals, placed in the middle of such stacks' channels, HSE06 gave a value for 43, and was 0.13 eV off on average (7% of the gap). That missed our marks, but beat predicting no change between like cases. Against 24 measured levels of transition metals placed likewise, HSE06 was 0.18 eV off on average (13% of the gap). That passed our check. Against 9 measured levels in insulators, which are less surely assigned, HSE06 gave a value for 7, and was 0.54 eV off on average (8% of the insulator's calculated gap), mostly too low. That missed our marks, but beat predicting no change between like cases. Against 36 measured valence offsets at insulators, HSE06 was 0.73 eV off on average (36% of their size), mostly too low. That missed our marks, but beat predicting no change between like cases. HSE06's isotropic hyperfine couplings were a median of 22% from 9 measured ones. That missed our marks, but beat predicting no change between like cases. This stack's HSE06 barrier for holes from Si into amorphous SiO₂, as a mean over its interfaces, is 0.74 eV (17%) under the median of 4 laboratories' measurements. This stack's HSE06 barrier for electrons from the valence edge of Si into amorphous SiO₂, as a mean over its interfaces, is 0.49 eV (12%) under the median of 2 laboratories' measurements. A 4×4 k-mesh moved r²SCAN's formation energies of seven defects by up to 0.03 eV (about 1%) in a stack on Si that is 12 Å wide, and a Si vacancy's by 0.18 eV (about 5%) in one of 11 Å. The search for forms had one round unless the method says two, and it can miss a lower one, above all in a glass. After one round, a harder search put some charge over 0.1 eV lower in r²SCAN in 18 of 70 random defects, by 0.55 eV on average (19% of those formation energies) and up to 1.3. After two, a third round did so in 8 of 50 others, by 0.47 eV on average (23% of those formation energies) and up to 1.0. A state with fewer than two unpaired electrons had our DFT code's light search for lower electronic states, and its standard one lowered none of 180 such states. In 139 defects, VASP's r²SCAN levels on the same structures differed by 0.02 eV on average (0.8% of the first layer's HSE06 gap). In 73 cases drawn at random, a wider search from another seed found a passivated form over 0.1 eV lower in r²SCAN for 21, by up to 3.44 eV (74% of its binding energy). In 69 cases, VASP's r²SCAN binding energy on the same structures differed by 0.03 eV on average (0.5%).", "notes": ["The stack was built round an H atom at this site, so a larger passivant may have less room than one that was there as the insulator grew.", "In each charge the search preferred forms in which the passivant stays as a cap on that atom. One with other bonds can be lower.", "The lone interstitial: In HSE06's charge +1 it brings the new bonds Si79–F259 and Si81–F259. In HSE06's charge −1 it brings the new bond Si81–F259.", "Bare: At a level outside the gap of Si, one of the two charges would in time give its carrier to those bands. It stays at the defect here, since this thin cell's gap is wider or its own atoms hold it.", "With the passivant: No other charge was run, as no form had an orbital at the defect that could take one in that range. This cell can't show a shallow level."], "conventions": "Edges, levels and orbitals count from each functional's own valence edge of Si, where that layer comes nearest to the bare defect, though a lone interstitial inside that layer counts from the edge at its own place. A built-in field makes that edge vary with depth, which moves any energy that changes the charge. A binding energy is what it takes to remove the passivant, and a reaction energy is negative where passivation gives energy off. An energy at an edge or at mid-gap has the Fermi level there in Si, and each defect in its lowest held charge. Atoms keep their numbers in the clean stack, added ones follow those, and z runs across the layers. Each near atom is at its periodic image nearest the defect, so a bond may cross the cell's edge. An IAO charge is an atom's charge in our DFT code's intrinsic atomic orbitals.", "band_edges_eV": {"HSE06": {"Si": {"valence": 0.0, "conduction": 1.13}, "amorphous SiO₂": {"valence": -3.86, "conduction": 3.61}}, "HISS": {"Si": {"valence": 0.0, "conduction": 1.41}, "amorphous SiO₂": {"valence": -4.38, "conduction": 4.17}}, "TASK": {"Si": {"valence": 0.0, "conduction": 1.0}, "amorphous SiO₂": {"valence": -3.65, "conduction": 4.84}}, "r²SCAN": {"Si": {"valence": 0.0, "conduction": 0.76}, "amorphous SiO₂": {"valence": -3.27, "conduction": 3.1}}, "G₀W₀ from HSE06, in the bulk crystal, on HSE06's scale, with no like correction to the defect's levels": {"known_error": "G₀W₀'s edges aren't shown to be better than the hybrids'. It has no vertex terms or vibrations, its gap of Si is 1.41 eV, or 26% over the 1.12 measured at room temperature, and a start from r²SCAN made seven crystals' gaps 6 to 15% narrower.", "Si": {"valence": -0.55, "conduction": 0.86}}}, "binding_energy_eV": {"against a free F atom": {"with both in charge 0": {"HSE06": 5.54, "HISS": 5.66, "r²SCAN": 5.68}, "at the valence edge": {"HSE06": 5.54, "HISS": 5.66, "r²SCAN": 5.68}, "at mid-gap": {"HSE06": 5.54, "HISS": 5.66, "r²SCAN": 5.68}, "at the conduction edge": {"HSE06": 5.24, "HISS": 5.41, "r²SCAN": 5.49}}, "against interstitial F, as found at one place 7.0 Å into the Si": {"at the valence edge, where HSE06 gives that the charge +1": {"HSE06": 2.38, "r²SCAN": 2.53}, "at mid-gap, where HSE06 gives that the charge +1": {"HSE06": 2.94, "r²SCAN": 2.91}, "at the conduction edge, where HSE06 gives that the charge −1": {"HSE06": 2.63, "r²SCAN": 2.78}}}, "reaction_energy_at_mid-gap_eV": {"exchanging atoms with F₂ molecules": {"HSE06": -4.77, "HISS": -5.02, "r²SCAN": -4.82}, "from HF, giving off 1/2 H₂": {"HSE06": -1.86, "HISS": -1.97, "r²SCAN": -2.0}}, "effect on the gap of Si": {"bare, it has a deep level in the gap; with the passivant, it is neutral across the gap": ["HSE06", "HISS", "r²SCAN"]}, "lowest_held_charges_as_the_Fermi_level_rises_through_that_gap": {"bare": {"HSE06": ["0", "−1"], "HISS": ["0", "−1"], "TASK": ["0", "−1"], "r²SCAN": ["0", "−1"]}, "passivated": {"HSE06": ["0"], "HISS": ["0"], "r²SCAN": ["0"]}}, "charge_transition_levels_eV": {"bare": {"+1/0": {"HSE06": -0.12, "HISS": -0.03, "TASK": -0.43, "r²SCAN": -0.35}, "0/−1": {"HSE06": 0.82, "HISS": 1.15, "TASK": 0.63, "r²SCAN": 0.58}}, "passivated": "No deep level was found."}, "agreement_of_the_functionals": {"spread_of_the_binding_energy_at_mid-gap": "0.14 eV, or 3% of HSE06's binding energy", "all_give_the_reaction_with_the_elements_one_sign": true, "all_give_one_effect_on_the_gap": true}, "bare_at_mid-gap_in_HSE06": [{"charge": "0", "net_spin_moment_mu_B": 1, "atoms": [{"atom": "Si1", "bonds_angstrom": {"Si11": 2.317, "Si13": 2.345, "Si9": 2.43}, "bond_angles_degrees": [102.6, 105.5, 113.6], "iao_charge": -0.03, "iao_charge_in_the_clean_stack": 0.08}], "largest_move_of_a_host_atom_angstrom": {"within 5 Å": 0.06, "beyond": 0.03}, "hirshfeld_spins": {"Si1": 0.57}, "hyperfine_couplings_MHz": [{"atom": "Si1", "isotope": "Si-29", "isotropic": -305.8, "principal_values": [-441.0, -239.9, -236.6]}, {"atom": "Si29", "isotope": "Si-29", "isotropic": -36.1, "principal_values": [-41.9, -33.8, -32.6]}, {"atom": "Si30", "isotope": "Si-29", "isotropic": -28.0, "principal_values": [-32.9, -26.0, -25.0]}, {"atom": "Si9", "isotope": "Si-29", "isotropic": -12.2, "principal_values": [-24.9, -6.6, -5.1]}], "localised_orbitals": [{"eV": -0.37, "spin": "up", "filling": 1.0, "share_on_the_near_atoms": 0.46, "largest_shares": {"Si1": 0.24, "Si13": 0.04}}, {"eV": 1.12, "spin": "down", "filling": 0.0, "share_on_the_near_atoms": 0.7, "largest_shares": {"Si1": 0.38, "Si9": 0.06}}], "included_correction_for_periodic_images_eV": 0.0}], "passivated_in_HSE06": [{"charge": "0", "net_spin_moment_mu_B": 0, "atoms": [{"atom": "F259", "bonds_angstrom": {"Si1": 1.606}, "iao_charge": -0.53}, {"atom": "Si1", "bonds_angstrom": {"F259": 1.606, "Si11": 2.328, "Si13": 2.359, "Si9": 2.431}, "bond_angles_degrees": [102.6, 106.6, 107.3, 110.4, 113.3, 116.1], "iao_charge": 0.62, "iao_charge_in_the_clean_stack": 0.08}], "new_bonds_angstrom": {"Si1–F259": 1.61}, "largest_move_of_a_host_atom_angstrom": {"within 5 Å": 0.08, "beyond": 0.03}, "included_correction_for_periodic_images_eV": 0.0, "near_atoms_angstrom": {"F259": [0.17, 0.13, -0.77], "Si1": [-0.17, -0.13, 0.77], "Si11": [0.06, 1.85, 1.99], "Si9": [-2.51, -0.75, 0.91], "Si13": [1.26, -1.61, 1.92], "O227": [2.26, -0.64, -2.27], "O188": [-3.19, -1.35, -0.47], "O234": [1.73, -2.95, -0.96], "O190": [1.86, 2.03, -2.3], "O184": [-1.48, 3.26, -0.5], "Si173": [2.94, 0.83, -2.06], "Si10": [-0.31, 3.64, 0.61], "O178": [3.61, 1.0, -0.58], "Si171": [2.02, -2.25, -2.4], "O206": [-3.0, 1.71, -2.08], "Si29": [-1.8, 1.52, 3.37], "Si30": [-0.46, -2.25, 3.42], "Si19": [-2.39, -2.65, 2.21], "Si18": [-3.64, 0.94, 2.03]}}], "run_times": ["r²SCAN relaxation in our DFT code, 20 runs (257 to 259 atoms): 66 to 398 s each on 16 vCPUs (AMD EPYC, Intel Xeon, Intel Xeon 6975P-C).", "search of the defect's forms with the learned potential PET-MAD, 5 runs (257 to 259 atoms): 209 to 337 s each on 16 vCPUs (AMD EPYC, Intel Xeon).", "r²SCAN single point with a search for lower states in our DFT code, 5 runs (257 to 258 atoms): 119 to 293 s each on 16 vCPUs (AMD EPYC, Intel Xeon).", "r²SCAN rough single points on the proposed forms in our DFT code, 6 runs (257 to 259 atoms): 45 to 389 s each on 16 vCPUs (AMD EPYC, Intel Xeon).", "HSE06 relaxation in our DFT code, 7 runs (258 to 259 atoms): 15 to 30 s each on one H100.", "HSE06 single point with a search for lower states in our DFT code, 3 runs (257 to 258 atoms): 34 to 39 s each on one H200.", "HSE06 relaxation in our DFT code, 3 runs (257 atoms): 241 to 579 s each on 16 vCPUs (AMD EPYC).", "HSE06 single point with a search for lower states in our DFT code, 5 runs (257 to 259 atoms): 35 to 39 s each on one H100.", "HISS single point with a search for lower states in our DFT code, 4 runs (257 to 258 atoms): 51 to 61 s each on one H200.", "TASK single point with a search for lower states in our DFT code, 4 runs (257 to 258 atoms): 103 to 193 s each on 16 vCPUs (AMD EPYC).", "relaxations with a learned potential, and not DFT, 6 runs (258 to 259 atoms): 5 to 11 s each on one shared H100.", "HISS single point with a search for lower states in our DFT code (258 atoms): 50 s on one H100.", "r²SCAN relaxation in our DFT code, 7 runs (258 to 259 atoms): 11 to 20 s each on one H100.", "r²SCAN single point with a search for lower states in our DFT code, 2 runs (259 atoms): 11 to 12 s each on one H100."]}